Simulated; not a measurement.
{"formula": "TaNb6Sn", "space_group": "Pm-3", "property": "electric field gradients and quadrupole couplings", "method": {"name": "r²SCAN", "program": "dft", "known_error": "In our tests on 74 crystals, 83 quadrupole couplings of various elements lay typically 10% from the measured ones, and within 25% four times in five, though small ones can be far off."}, "notes": ["The gradients are for atoms at rest. Vzz is the tensor's principal value of largest size. A coupling is the size of eQVzz/h, for the isotope's tabulated quadrupole moment Q (Stone, IAEA, INDC(NDS)-0833, 2021).", "Spin–orbit coupling is left out, which can move the gradients at and beside Ta and Sn. In our tests it moved some heavy elements' by next to nothing, and Bi's in Bi₂Se₃ by over half."], "caution": "Some of these results are doubtful; see the notes after them.", "structure": {"cell": {"a": 5.288}, "sites": [["Ta", "1a", 0, 0, 0], ["Nb", "6f", 0.2426, 0, 0.5], ["Sn", "1b", 0.5, 0.5, 0.5]], "relaxed_in": "r²SCAN", "starting_structure": "a calculated one from the Open Quantum Materials Database"}, "values": {"sites": {"Ta": {"Vzz_1e21_V_per_m2": 0.0}, "Nb": {"Vzz_1e21_V_per_m2": -11.1, "asymmetry": 0.87, "Vzz_axis": "along ⟨100⟩", "isotope": "93Nb", "quadrupole_coupling_size_MHz": 86.1, "highest_NQR_line_MHz": 13.4}, "Sn": {"Vzz_1e21_V_per_m2": 0.0}}}, "ground_state": {"method": "r²SCAN", "program": "dft", "energy_above_hull_meV_per_atom": 0, "magnetic_order": "none"}, "notes_on_the_results": {"notes": ["By Löwdin's projections, Nb's d orbitals hold 4.38 electrons, and dxy + dx²−y² − (dxz + dyz)/2 − dz² is −0.04, with z along the axis of Vzz. These counts move charge from anions to cations, so they compare only between sites with like neighbours, and to about 0.03 electron. A positive imbalance makes Vzz more positive, but uneven p orbitals, which aren't counted, often outweigh it.", "Where the asymmetry is near 1, Vzz's sign and axis say little."]}, "run_times": {"this_property": ["r²SCAN single point with electric field gradients (8 atoms, 2,662 k-points): 9 s on 16 vCPUs (AMD EPYC).", "r²SCAN single point with electric field gradients (8 atoms, 1,372 k-points): 15 s on 4 vCPUs (AMD EPYC).", "r²SCAN single point (8 atoms, 686 k-points): 13 s on 4 vCPUs (AMD EPYC).", "Together these used 4.3 vCPU-minutes."]}}